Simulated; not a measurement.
{"formula": "SiP2O7", "space_group": "P2_1/c", "property": "lattice thermal conductivity", "of": {"temperature_K": 300}, "method": {"name": "the phonons' Boltzmann equation with three-phonon, four-phonon and isotope scattering, and wave-like tunnelling between branches, on forces from r²SCAN", "program": "The DFT code, phono3py 4.13 and FourPhonon 1.3, with our own scripts for the force constants", "known_error": "In our test of r²SCAN near 300 K on 44 crystals that are bonded in three dimensions, it lay typically 13% above single crystals' measured values and 50% above polycrystals', and one in ten was off by a factor of 2."}, "notes": ["The conductivity is a mean over directions, for the perfect lattice as it is at 0 K, whether or not that survives to this temperature.", "The force constants were fitted to the forces in 70 randomly displaced supercells, with Born charges found by perturbation theory with r²SCAN.", "The strongest bonds set the cubic forces' share, which says little of a loosely held atom.", "The carriers' medians are weighted by the heat that each mode carries, and that of the free path needn't be the product of the other two. These medians follow whichever modes still carry the heat, so more scattering can raise them.", "Branches are counted from the lowest at each wavevector.", "The phonons' mesh has 105 wavevectors, and a listed mode's share of the heat is that of all its equivalent wavevectors together. The modes nearest Γ also stand for the longer waves that the mesh misses, so their shares, and those of the lowest frequencies, depend on the mesh.", "Tunnelling between branches is in the conductivity, and is left out of the shares of the heat and of the medians.", "An element's sites are numbered in the order in which the structure lists them.", "Wavevectors q are in the reciprocal axes of the conventional cell.", "The remaining notes are on the crystal's structure and ground state.", "The gap in r²SCAN is typically 20 to 30% too narrow, by our tests."], "structure": {"cell": {"a": 4.729, "b": 12.032, "c": 9.079, "beta": 122.56}, "sites": [["Si", "4e", 0.068, 0.1494, 0.3467], ["P", "4e", 0.3308, 0.6974, 0.5525], ["P", "4e", 0.505, 0.5182, 0.804], ["O", "4e", 0.046, 0.7372, 0.5696], ["O", "4e", 0.1802, 0.0361, 0.262], ["O", "4e", 0.2187, 0.5646, 0.1421], ["O", "4e", 0.2436, 0.6874, 0.3672], ["O", "4e", 0.3515, 0.2363, 0.3358], ["O", "4e", 0.3877, 0.1108, 0.5631], ["O", "4e", 0.417, 0.5731, 0.6256]], "relaxed_in": "r²SCAN", "starting_structure": "a measured one from the Crystallography Open Database"}, "values": {"conductivity_W_per_m_K": 8.9, "conductivity_by_axis_W_per_m_K": {"a": 11, "b": 6.8, "c": 10}, "principal_conductivities_W_per_m_K": [6.8, 8.7, 11], "isotopically_pure_conductivity_W_per_m_K": 8.9, "conductivity_in_100_nm_grains_W_per_m_K": 6.3, "conductivity_by_axis_within_one_100_nm_grain_W_per_m_K": {"a": 8.2, "b": 4.8, "c": 7.1}, "frequency_below_which_heat_is_carried_in_100_nm_grains_cm-1": {"50%": 145, "90%": 392}, "percent_of_heat_by_the_lowest_three_branches_in_100_nm_grains": 35, "lattice_thermal_diffusivity_mm2_per_s": 4.0, "isochoric_heat_capacity_MJ_per_m3_K": 2.19, "heat_carriers": {"median_free_path_nm": 28, "median_speed_km_per_s": 4.0, "median_lifetime_ps": 6.3, "percent_of_heat_capacity_that_carries_half_the_heat": 1.1}, "frequency_below_which_heat_is_carried_cm-1": {"50%": 104, "90%": 338}, "percent_of_heat_by_frequency_cm-1": {"0 to 50": 13, "50 to 100": 35, "100 to 150": 17, "150 to 200": 11, "200 to 250": 6, "250 to 300": 5, "300 to 350": 3, "350 to 400": 3, "400 to 450": 2, "over 450": 5}, "percent_of_heat_by_branch": {"1": 19, "2": 17, "3": 15, "4": 3, "5": 6, "6": 3, "7 to 120": 36}, "modes_that_carry_the_most_heat": [{"branch": 2, "at": "q = (0, 1/3, 0)", "equivalent_wavevectors": 2, "frequency_cm-1": 54, "speed_km_per_s": 5.6, "lifetime_ps": 33, "percent_of_heat": 4.6}, {"branch": 1, "at": "q = (0, 0, 1/5)", "equivalent_wavevectors": 2, "frequency_cm-1": 41, "speed_km_per_s": 4.5, "lifetime_ps": 58, "percent_of_heat": 4.2}, {"branch": 1, "at": "q = (1/7, 0, −3/35)", "equivalent_wavevectors": 2, "frequency_cm-1": 50, "speed_km_per_s": 4.6, "lifetime_ps": 42, "percent_of_heat": 4.0}, {"branch": 3, "at": "q = (0, 0, 1/5)", "equivalent_wavevectors": 2, "frequency_cm-1": 69, "speed_km_per_s": 7.7, "lifetime_ps": 18, "percent_of_heat": 3.9}, {"branch": 2, "at": "q = (0, 0, 1/5)", "equivalent_wavevectors": 2, "frequency_cm-1": 47, "speed_km_per_s": 5.3, "lifetime_ps": 26, "percent_of_heat": 2.7}, {"branch": 2, "at": "q = (1/7, 0, −3/35)", "equivalent_wavevectors": 2, "frequency_cm-1": 52, "speed_km_per_s": 5.2, "lifetime_ps": 21, "percent_of_heat": 2.6}, {"branch": 1, "at": "q = (0, 1/3, 0)", "equivalent_wavevectors": 2, "frequency_cm-1": 45, "speed_km_per_s": 4.7, "lifetime_ps": 26, "percent_of_heat": 2.6}, {"branch": 3, "at": "q = (1/7, 1/3, −2/7)", "equivalent_wavevectors": 4, "frequency_cm-1": 81, "speed_km_per_s": 4.8, "lifetime_ps": 14, "percent_of_heat": 2.2}], "heat_capacity_weighted_anharmonic_linewidth_percent_of_frequency": 1.1, "cubic_forces_at_classical_thermal_displacements_percent_of_harmonic": 11, "four_phonon_percent_of_heat_carrying_phonons_scattering": 9, "tunnelling_percent_of_conductivity": 9}, "ground_state": {"method": "r²SCAN", "program": "dft", "energy_above_hull_meV_per_atom": 0, "magnetic_order": "none"}, "notes_on_the_results": {"notes": ["The direction of the lowest principal value lies along b.", "The conductivity would be 12% higher without four-phonon scattering, and 1% lower in the relaxation-time approximation.", "Our own correction for the longest sound waves, which phono3py's mesh samples poorly, gives 16% of the conductivity.", "The grains' walls are taken to scatter every phonon. The conductivity in grains includes 0.79 W/(m K) of tunnelling, which was calculated again with the walls' scattering added to the modes' widths. The values by axis within one grain include tunnelling.", "Tunnelling isn't calculated again for the mean values without four-phonon scattering and with one isotope of each element, but is held at 0.79 W/(m K).", "By the fitted force constants, the lowest optical mode at Γ is 93 cm⁻¹, with 86% of its kinetic energy on O (31% on O2 and 22% on O6); and the lowest mode of the waves that double the cell, at q = (0, 1/2, 0), is 65 cm⁻¹, with 61% of its kinetic energy on O, 26% on P (14% on P1 and 12% on P2) and 12% on Si. A mode can be low because its atoms are heavy, so these shares needn't show which atom is held most loosely.", "A separate calculation of its harmonic spectrum, by frozen waves, found no imaginary mode at its own wavevectors."]}, "run_times": {"this_property": ["Drawing of randomly displaced supercells: 6 s on 4 vCPUs (AMD EPYC).", "r²SCAN single point, 74 runs: from 7 s (120 atoms, 2 k-points) to 38 s (200 atoms, 6 k-points) on 16 vCPUs, summing to 17 min.", "r²SCAN DFPT permittivity and Born charges with their ground state (40 atoms, 24 k-points, further k-points of its own for the field's response): 24 s on 16 vCPUs (AMD EPYC).", "phono3py and FourPhonon, phonon Boltzmann transport with three-phonon scattering and randomly sampled four-phonon processes, after a fit of force constants to given forces (40 atoms, 105 three-phonon q-points): 18 min on 16 vCPUs (AMD EPYC).", "Together these used 9.4 vCPU-hours."]}}